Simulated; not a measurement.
{"fragment": "AlH(CH3)", "formula": "AlCH4", "covered_by": "(Cp)*, 5 in the cell, or 3.1 a nm²", "abbreviations": {"Cp": "cyclopentadienyl, C5H5"}, "face": "RuAl(100)", "about": "Part of a network of reactions for the thermal atomic layer deposition of RuAl on itself. The slab was cut from the crystal at rev-vdW-DF2's lattice (a = 2.993 Å), and is 8.8 Å thick, with its lowest 57% of atoms held and Al outermost. In rev-vdW-DF2 it had the lowest surface energy of 8 endings of 5 low-index faces that aren't polar, each in its smallest cell, at chemical potentials midway between those of the film's equilibria with its two neighbouring solids. In rev-vdW-DF2's tests of this slab with Cl, CO and an adatom, a finer k-mesh than the energies' moved an energy of adsorption by up to 0.02 eV (0.9%), a wider cell (where the site was the same) by 0.02 eV (0.9%), and more held layers by 0.02 eV (1.2%), where the percentages are of those energies' mean size.", "method": "Plane-wave PAW DFT in our DFT code. rev-vdW-DF2 made the structures and vibrations, from starts that learned potentials proposed, and r²SCAN+rVV10, optB88-vdW and RPBE are single points on those structures. optB88-vdW is close kin to rev-vdW-DF2, so their agreement shows little. RPBE has no dispersion, so it binds large fragments too weakly, to the slab and to each other. A star marks what is adsorbed. Energies are electronic, with no zero-point energy unless they say so. PET-MAD ran with D3 dispersion. The slab is Al72Ru54, with its lowest 72 atoms held, in a cell of 1.61 nm² by 27.5 Å, with a dipole correction. Its k-mesh is 2×2 shifted for structures and 3×3 for energies, which are extrapolated from a Gaussian smearing of 0.2 eV. Each energy had a search for lower electronic states. rev-vdW-DF2's also tested for a magnet, and the other methods have spin only where it found one. In a bond or a structure the slab's atoms are marked (s) and the layer's (l), and z is from the slab's highest atom under the layer alone. Atoms count as bonded within 1.22 times the sum of their covalent radii plus 0.1 Å, and hollows of different stacking aren't told apart. Wavenumbers are with the slab held still, so by the reduced mass the stretch of a bond to one of its atoms is too low, by up to about half where that atom is much the lighter. The layer is held still too, so the stretch of a heavy atom's bond to one of its light atoms can be several times too low. The layer's copies are spectators, and whatever the equation names is added to them. Every structure has that same count, which stay whole on the slab but are arranged anew, and its energy is taken against the layer alone, as its own search arranged it, which needn't be the lowest way. What is added can squeeze the spectators into the rest of a small cell, which can cost more than on a wide face at this coverage. Only a metal atom that is added, bare or in a complex, may bond to spectators, and not if one of its ligands is their like. Any other bond to one counts as another species, and so as another step. Whether such a layer would form, or last at a process's temperature, isn't tested here.", "the_layer_alone_in_rev-vdW-DF2": {"copies_by_their_bonds": {"C to 1 Al": 3, "C to 1 Al (×2)": 2}}, "known_errors": ["Against 9 binding energies of H, O and small molecules on Ru, Rh and Ir, derived from measurements, the mean absolute error was 0.33 eV (29% of the mean size) in rev-vdW-DF2, 0.49 (43%) in r²SCAN+rVV10, 0.33 (29%) in optB88-vdW and 0.29 (25%) in RPBE. In rev-vdW-DF2, all of them were too strong. RPBE's error is mostly that of NH₃ and two alkanes, which it binds too weakly or not at all. In rev-vdW-DF2, 7 differences between them of over 0.2 eV (0.61 on average) were 25% off, and 100% had the right sign. So rev-vdW-DF2 missed our pass mark (0.2 eV and 25%, with differences under 50% off and 85% right in sign). Trends between faces are barely tested. No measured case had a halogen, a precursor or a large ligand, or was on Mo or a compound.", "In all 26 whole reactions that were checked against tabulated enthalpies (of metal halides, carbonyls and RuO₄), all four methods put the way from the gaseous precursor to the film too far uphill, by a mean 1.6 to 1.9 eV a molecule (47% to 57% of the mean size). Their spread doesn't show this error, and how it's shared among the steps is unknown.", "That check is of clean faces. Among spectators only two values were checked, water's binding among O on Ru and CO's barrier to burning among O on Rh (with 0.44 of a layer, against the measured 0.5), and the mean absolute error was 0.18 eV (20% of the mean size) in rev-vdW-DF2, 0.33 (37%) in r²SCAN+rVV10, 0.18 (21%) in optB88-vdW and 0.27 (30%) in RPBE. These are too few for a pass.", "A lower arrangement may exist. A fragment that is no step's reactant has seldom had such a start.", "Of 161 random states and tops on covered faces, a search twice as long from another seed found one lower by over 0.1 eV for 29 (18%), by 1.12 eV at most, and only a higher one for 25. It found one for 1 of the 2 that had none.", "In 14 random cases with no spin in the narrower cells, VASP's r²SCAN+rVV10 gave the saddles' heights over their two ends within 0.008 eV of this program's on average (1.0% of their mean size), and 0.04 eV at worst."], "search": "The learned potential PET-MAD relaxed 68 starts, and then 32 changes to the lowest. Some were set aside, as a spectator rose out of contact with the slab (4 starts); it broke up (4 starts); a spectator broke up (1 start). Another learned potential relaxed the lowest again. DFT relaxed 3 of the proposed structures.", "reaction": "Al(solid) + CH4(g) → AlH(CH3)*", "its_energy_eV": {"covered": {"rev-vdW-DF2": 0.24, "r²SCAN+rVV10": 0.09, "optB88-vdW": 0.09, "RPBE": 0.93, "range": "0.84 eV, 249% of their mean size (0.15 eV without RPBE)", "signs": "agree"}, "clean": {"rev-vdW-DF2": 0.2, "r²SCAN+rVV10": 0.22, "optB88-vdW": 0.05, "RPBE": 0.54}}, "rise_from_the_clean_face_eV": {"rev-vdW-DF2": 0.04, "r²SCAN+rVV10": -0.13, "optB88-vdW": 0.04, "RPBE": 0.39, "range": "0.52 eV, 347% of their mean size (0.17 eV without RPBE)", "signs": "differ"}, "in_rev-vdW-DF2": {"bonded": "Al to 4 Al and 1 Ru; C to 1 Al; H to 1 Al; Al to a spectator's C", "bonded_on_the_clean_face": "Al to 4 Al and 1 Ru; H to 1 Al", "bonds_to_the_slab_Å": {"Al1–Al(s)": [2.57, 2.64, 2.94, 3.09], "Al1–Ru(s)": [2.61], "C2–Al(s)": [2.51], "H6–Al(s)": [1.75]}, "own_bonds_Å": {"Al1–C2": 2.06, "C2–H3": 1.1, "C2–H4": 1.1, "C2–H5": 1.11, "Al1–H6": 1.74}, "bader_charge_e": 0.4, "bader_charges_e": {"Al1": 2.04, "C2": -0.78, "H3": 0.0, "H4": 0.02, "H5": -0.04, "H6": -0.84}, "work_function_eV": {"the_layer_alone": 4.07, "with_it": 3.91}, "wavenumbers_cm-1": "164 203 212 215 266 367 505 604 608 668 1209 1311 1333 1381 1410 2888 2953 3003", "to_the_nearest_spectators_Å": ["Al1–C(l) 2.09", "H3–H(l) 2.00", "H5–H(l) 2.26"], "structure_Å": "Al1 0.00 0.00 1.47; C2 1.87 -0.16 2.34; H3 1.73 -0.92 3.13; H4 1.98 0.81 2.85; H5 2.87 -0.38 1.92; H6 -0.16 1.73 1.59; Ru(s) -0.21 -0.31 -1.11; Al(s) -0.20 1.99 -0.14; Al(s) 2.06 -0.32 -0.16; Al(s) -2.45 -0.27 -0.13; Al(s) -0.18 -2.59 -0.22; C(l) -1.23 -0.63 3.05; H(l) 1.07 -2.67 2.42; H(l) 4.23 1.37 2.35"}, "notes": ["Some of the clean face's values are from a cell of another width."], "run_times": ["a search for a fragment's layers with the learned potential PET-MAD (226 atoms): 6,252 s on 16 vCPUs (AMD EPYC).", "anneals by molecular dynamics, and relaxations with a learned potential, and not DFT (176 atoms): 105 s on one shared H100.", "relaxations with a learned potential, and not DFT, 2 runs (176 to 182 atoms): 2 to 4 s each on one shared H100.", "rev-vdW-DF2 relaxation of a slab in our DFT code, 7 runs (176 to 182 atoms): 309 to 1,023 s each on 16 vCPUs (AMD EPYC, Intel Xeon).", "rev-vdW-DF2 single point on a slab in our DFT code, with a search for lower electronic states, 3 runs (176 to 182 atoms): 47 to 567 s each on 16 vCPUs (AMD EPYC).", "a search for a fragment's poses with the learned potential PET-MAD (132 atoms): 270 s on 16 vCPUs (AMD EPYC).", "a search for a fragment's poses among spectators with the learned potential PET-MAD (182 atoms): 1,063 s on 16 vCPUs (AMD EPYC).", "r²SCAN+rVV10 single point on a slab in our DFT code, with a search for lower electronic states, 2 runs (176 to 182 atoms): 374 to 534 s each on 16 vCPUs (AMD EPYC, Intel Xeon).", "optB88-vdW single point on a slab in our DFT code, with a search for lower electronic states, 2 runs (176 to 182 atoms): 102 to 126 s each on 16 vCPUs (AMD EPYC).", "RPBE single point on a slab in our DFT code, with a search for lower electronic states, 2 runs (176 to 182 atoms): 84 to 152 s each on 16 vCPUs (AMD EPYC, Intel Xeon).", "rev-vdW-DF2 force constants of an adsorbate by finite differences in our DFT code (182 atoms): 2,046 s on 16 vCPUs (Intel Xeon)."]}